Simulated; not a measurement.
{"formula": "Li7N2H", "space_group": "R-3m", "property": "band gap", "method": {"name": "HSE06, without phonons or spin–orbit coupling, but for the values that name the coupling", "program": "dft", "known_error": "In our tests on 150 semiconductors to which it gave 1 to 4 eV, HSE06 missed the measured gap by 0.3 eV on average, and was up to about 1 eV too narrow in ionic ones."}, "notes": ["Coordinates of k are in the reciprocal axes of the conventional cell."], "values": {"band_gap_eV": 1.66, "gap_type": "indirect", "valence_top_at": "zone-boundary point k = (0, 0, 1.5)", "conduction_bottom_at": "zone-boundary point k = (0, 0.5, 1)", "least_direct_gap_eV": 2.43, "least_direct_gap_at": "zone-boundary point k = (0, 0.5, 1)", "band_gap_with_spin_orbit_eV": 1.66}, "structure": {"cell": {"a": 3.541, "c": 29.356}, "sites": [["Li", "3a", 0, 0, 0], ["Li", "6c", 0, 0, 0.1302], ["Li", "6c", 0, 0, 0.2757], ["Li", "6c", 0, 0, 0.4075], ["N", "6c", 0, 0, 0.0657], ["H", "3b", 0, 0, 0.5]], "relaxed_in": "r²SCAN", "starting_structure": "a calculated one from the Alexandria database"}, "ground_state": {"method": "r²SCAN", "program": "dft", "energy_above_hull_meV_per_atom": 35, "band_gap_eV": 1.17, "magnetic_order": "none"}, "notes_on_the_results": {"notes": ["Spin–orbit coupling doesn't change the gap in r²SCAN on this structure, and so is taken not to change HSE06's."]}, "run_times": {"this_property": ["HSE06 single point with band energies (10 atoms, 169 k-points, bands at 4 k-points): 12 s on 16 vCPUs (Intel Xeon).", "r²SCAN+SOC single point with band energies (10 atoms, 100 k-points, with a search for the band edges over many further k-points): 8 s on 16 vCPUs (Intel Xeon).", "Together these used 5.3 vCPU-minutes.", "Of these, the runs added for a study of the band edges with spin–orbit coupling (methods run: r²SCAN+SOC) used 2.1 vCPU-minutes.", "A calculation may also rest on runs that weren't added for it."]}}